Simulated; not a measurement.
{"formula": "Y9C4OI8", "space_group": "Pmmn", "property": "relaxed structure and formation energy", "method": {"name": "r²SCAN+rVV10", "program": "dft", "known_error": "On layered crystals in our tests, it missed measured formation enthalpies by 0.08 eV per atom and volumes by 1.9% on average. Its competing phases and elements may have used any of our builds. Put on one zero, their energies agreed within 0.13 meV per atom in nine of ten, but about one magnetic run in fifty ended in another state."}, "notes": ["A learned potential took the relaxation's first steps, and DFT finished it. No distortion of lower symmetry was looked for, except any that an order of spins or orbitals brings, so the crystal may be unstable against one.", "The values with spin–orbit coupling rest on a further run, with no atom moved. All the others leave it out.", "The hull is built from a list of measured and predicted phases of these elements, in the same method. Most of those were relaxed by a learned potential and then loosely by DFT, which in a few left the potential's cell as it was.", "In our tests the cohesive energies of 22 transition metals missed by 0.4 eV per atom on average, and a compound carries its elements' errors in proportion.", "The states at the Fermi level are averaged over about 0.1 eV.", "A label such as Y1 counts that element's sites, in the structure's order.", "Our list of phases has no other structure of this formula, so none was compared."], "values": {"formation_energy_eV_per_atom": -1.431, "energy_above_hull_meV_per_atom": 0, "cohesive_energy_eV_per_atom": 5.27, "band_gap_eV": 0.0, "states_at_fermi_level_per_eV_per_atom": 0.23, "unenhanced_sommerfeld_coefficient_mJ_per_K2_per_mol_of_atoms": 0.54, "density_g_per_cm3": 5.18, "volume_Å3_per_atom": 27.4, "magnetic_order": "none", "formation_energy_with_spin_orbit_eV_per_atom": -1.422, "band_gap_with_spin_orbit_eV": 0.0, "states_at_fermi_level_with_spin_orbit_per_eV_per_atom": 0.23, "dimensions_of_bonding": 2, "is_polar": false, "nearest_neighbours_Å": {"Y–O": 2.16, "Y–C": 2.47, "Y–I": 2.97}, "neighbours": {"Y1": "2 O at 2.21 Å (121° apart), 2 C at 2.64 Å and 2 I at 3.07 Å [1 more I at 4.08 Å]", "Y2": "3 C (1 at 2.57 and 2 at 2.58 Å), 3 I (2 at 3.11 and 1 at 3.25 Å) and 3 Y (1 at 3.41 and 2 at 3.44 Å) [YC₃I₃ octahedron, angles 76 to 96°]", "Y3": "3 C (1 at 2.52 and 2 at 2.56 Å), 3 I (1 at 3.06 and 2 at 3.23 Å) and 9 Y at 3.41 to 3.84 Å [YC₃I₃ octahedron, angles 73 to 97°]", "Y4": "3 C (1 at 2.47 and 2 at 2.59 Å), 3 I (2 at 3.06 and 1 at 3.64 Å) and 3 Y (1 at 3.32 and 2 at 3.43 Å) [YC₃I₃ octahedron, uneven bonds, angles 76 to 99°]", "Y5": "1 O at 2.16 Å, 2 C at 2.48 Å, 3 I (1 at 2.97 and 2 at 3.31 Å) and 8 Y at 3.32 to 3.84 Å [YOC₂I₃ octahedron, uneven bonds, angles 71 to 101°]", "C1 and C2": "6 Y at 2.47 to 2.64 Å", "O": "4 Y (2 at 2.16 and 2 at 2.21 Å)", "I1": "4 Y at 3.31 Å", "I2": "4 Y (2 at 3.07 and 2 at 3.64 Å, the nearest two 78° apart)", "I3 and I5": "3 Y at 2.97 to 3.25 Å", "I4": "3 Y (1 at 3.06 and 2 at 3.11 Å)"}, "lowest_mixture_of_other_formulas": [{"formula": "Y16C7O2I14", "space_group": "C2/m", "share_of_atoms": 0.886, "formation_energy_eV_per_atom": -1.458, "structure_is_from": "the Materials Project"}, {"formula": "Y2CI2", "space_group": "P-3m1", "share_of_atoms": 0.114, "formation_energy_eV_per_atom": -1.207, "structure_is_from": "the Materials Project"}], "energy_above_that_mixture_meV_per_atom": -2}, "measured": ["Measured at an unlisted temperature: a = 3.842 Å, b = 29.127 Å and c = 10.803 Å (Mattfeld et al., Zeitschrift für anorganische und allgemeine Chemie 619, 1384, 1993; COD 1541862). The relaxed volume is 0.3% smaller. In the measured cell, the relaxed fractional coordinates put every atom within 0.09 Å of its measured place.", "Measured: volume 27.47 Å³/atom (diffraction)."], "structure": {"origin_choice": 2, "cell": {"a": 3.842, "b": 28.995, "c": 10.821}, "sites": [["Y", "2a", 0.25, 0.25, 0.0429], ["Y", "4e", 0.25, 0.0291, 0.8938], ["Y", "4e", 0.25, 0.0794, 0.1792], ["Y", "4e", 0.25, 0.6364, 0.0348], ["Y", "4e", 0.25, 0.6851, 0.7575], ["C", "4e", 0.25, 0.1625, 0.1103], ["C", "4e", 0.25, 0.5554, 0.9636], ["O", "2b", 0.25, 0.75, 0.8562], ["I", "2a", 0.25, 0.25, 0.4204], ["I", "2b", 0.25, 0.75, 0.1782], ["I", "4e", 0.25, 0.1268, 0.7462], ["I", "4e", 0.25, 0.5109, 0.3265], ["I", "4e", 0.25, 0.6039, 0.5901]], "relaxed_in": "r²SCAN+rVV10", "before_relaxation": {"source": "a measured one from the Crystallography Open Database", "space_group": "Pmmn", "origin_choice": 2, "cell": {"a": 3.842, "b": 29.127, "c": 10.803}, "sites": [["Y", "2a", 0.25, 0.25, 0.0442], ["Y", "4e", 0.25, 0.0295, 0.8931], ["Y", "4e", 0.25, 0.0793, 0.1784], ["Y", "4e", 0.25, 0.6367, 0.0361], ["Y", "4e", 0.25, 0.685, 0.7567], ["C", "4e", 0.25, 0.1642, 0.114], ["C", "4e", 0.25, 0.5554, 0.963], ["O", "2b", 0.25, 0.75, 0.848], ["I", "2a", 0.25, 0.25, 0.4222], ["I", "2b", 0.25, 0.75, 0.1775], ["I", "4e", 0.25, 0.1267, 0.7453], ["I", "4e", 0.25, 0.5107, 0.327], ["I", "4e", 0.25, 0.6039, 0.5903]]}}, "notes_on_the_results": {"notes": ["Through its 2 to 3 C, 0 to 2 O and 2 to 3 I, each Y shares a face with 0 to 1 Y, edges with 7 to 10 Y, and corners with 2 to 4 Y (Y–C/I–Y 109 to 179°).", "The strongest bonds, judged by their lengths, form layers, and the shortest contact between those is I–I at 3.92 Å.", "The formation energy is relative to hcp Y (ferromagnetic in r²SCAN+rVV10, unlike the real metal; the moments lower that metal by about 40 meV per Y atom), graphite, O₂ molecules and solid I₂.", "The relaxed crystal is itself among the listed phases, one from the Materials Project, and the Materials Project or the COD lists a sample in its space group.", "No lower state came from starting with parallel or opposed spins.", "Its Fermi level lies about 0.3 eV above a gap of about 1.1 eV, with 2 electrons between them for every 44 atoms."]}, "run_times": {"relaxation_and_ground_state": ["The learned potential PET-MAD, first guess at the structure, which DFT may not use (44 atoms): 14 s on 4 vCPUs (AMD EPYC).", "r²SCAN+rVV10 single point, 12 runs: from 26 s (44 atoms, 10 k-points, spin-polarised) to 2.2 min (44 atoms, 28 k-points, spin-polarised, light settings) on 16 vCPUs (Intel Xeon), summing to 12 min.", "r²SCAN+rVV10 relaxation, 2 runs (44 atoms): 66 s (32 k-points, 8 steps) and 74 s (80 k-points, 5 steps) on 16 vCPUs.", "r²SCAN+rVV10 single point with band energies (44 atoms, 42 k-points, bands at 60 k-points): 58 s on 16 vCPUs (AMD EPYC).", "r²SCAN+rVV10 single point with density of states (44 atoms, 24 k-points, 192-point k-mesh for the density of states): 85 s on 16 vCPUs (Intel Xeon).", "r²SCAN+rVV10+SOC single point with density of states (44 atoms, 24 k-points, 192-point k-mesh for the density of states): 5.9 min on 16 vCPUs (Intel Xeon).", "Together these used 6.0 vCPU-hours."]}}